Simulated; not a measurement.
{"formula": "Ag2ZnZr2F14", "space_group": "C2/m", "property": "quasiparticle band gap", "method": {"name": "G₀W₀ from r²SCAN, without phonons or spin–orbit coupling", "program": "VASP 6.6.1", "known_error": "We have no test on such magnets, and in our tests on 16 magnetic insulators of 3d metals, G₀W₀ from r²SCAN missed the measured gap, mostly an optical one, by 0.35 eV on average and by 1.1 at worst, and was usually too narrow."}, "notes": ["Whether the gap is direct is judged in the zone of the magnetic cell, which is twice as large as the crystal's primitive cell and folds its bands.", "VASP gives the quasiparticle levels, in the ground state's magnetic order, and our own scripts extrapolate them in k-points and basis and interpolate them between k-points.", "The remaining notes are on the crystal's structure and ground state.", "r²SCAN can choose the wrong magnetic order, or give one to a crystal that really has none."], "caution": "Some of these results are doubtful; see the notes after them.", "values": {"band_gap_eV": 2.9, "gap_type": "indirect, but nearly direct", "least_direct_gap_eV": 2.96, "numerical_error_eV": 0.23, "band_gap_with_spin_orbit_eV": null, "band_gap_in_r²SCAN_eV": 1.1, "quasiparticle_weight_at_valence_top": 0.69, "quasiparticle_weight_at_conduction_bottom": 0.66}, "structure": {"cell": {"a": 9.021, "b": 6.643, "c": 9.157, "beta": 91}, "sites": [["Ag", "4i", 0.1915, 0, 0.3881], ["Zn", "2a", 0, 0, 0], ["Zr", "4i", 0.392, 0, 0.7946], ["F", "2b", 0, 0.5, 0], ["F", "2c", 0, 0, 0.5], ["F", "4i", 0.1926, 0, 0.8866], ["F", "4i", 0.4011, 0, 0.2871], ["F", "8j", 0.0847, 0.202, 0.1428], ["F", "8j", 0.1835, 0.32, 0.3796]], "relaxed_in": "r²SCAN", "starting_structure": "a calculated one from the Materials Project"}, "ground_state": {"method": "r²SCAN", "program": "our DFT code", "energy_above_hull_meV_per_atom": 7, "band_gap_eV": 1.09, "magnetic_order": "antiferromagnetic"}, "notes_on_the_results": {"notes": ["Other k-points, in another valley or along a flat band, lie so near an edge in energy that whether the gap is direct is too close to tell.", "By their charge within the atoms' spheres, the states at the top are 50% Ag d and 40% F p, and those at the bottom 63% Ag d and 26% F p. In these runs r²SCAN's own gap is 1.10 eV. The electrons' permittivity ε∞, in the RPA on r²SCAN's orbitals, is 3.0 on the finest mesh. The quasiparticles' weights Z are 0.69 at the top and 0.66 at the bottom.", "Convergence: meshes of 2 and 8 k-points, with the screening and the empty bands cut off at 100 eV, put the two edge states 2.98 eV apart. Extrapolating the mesh changes that by −0.01 eV, and extrapolating the basis by −0.07 eV. These steps are numerical, and only their sum is G₀W₀'s gap. The basis's effect was found on a coarse mesh, in the chemical cell with parallel spins, with cutoffs of up to 320 eV, and carried to these states by a fit on their orbitals. The gap's numerical error is about ±0.23 eV, mostly from the basis.", "With spin–orbit coupling and the spins along c, the gap is 2.90 eV. The shifts are those of like states in self-consistent r²SCAN+U, at the edges' k-points and others near them in energy. That run has a U of 4 eV, starts from the collinear filling of the d orbitals, and tries no other. These values with the coupling are unsure, since on Ag the coupling may be strong enough to reorder a shell or to bring another level to the gap, which such shifts would miss."]}, "run_times": {"this_property": ["VASP, G₀W₀@r²SCAN quasiparticle energies with their ground state, 2 runs (2 k-points, 100 eV screening cutoff, spin-polarised): 4.7 min (19 atoms, 720 bands) and 43 min (38 atoms, 1,424 bands) on 16 vCPUs.", "VASP, G₀W₀@r²SCAN quasiparticle energies with their ground state, 3 runs (spin-polarised): from 39 min (19 atoms, 2 k-points, 2,688 bands, 260 eV screening cutoff) to 2.5 h (38 atoms, 2×2×2 k-mesh, 1,440 bands, 100 eV screening cutoff) on 32 vCPUs, summing to 4.7 h.", "VASP, r²SCAN+U band energies with and without spin–orbit coupling, including ground states in r²SCAN and r²SCAN+U (38 atoms, 2 k-points, spin-polarised): 67 min on 16 vCPUs (Intel Xeon).", "Together these used 180 vCPU-hours."]}}